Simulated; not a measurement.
{"formula": "MoAlB", "space_group": "Cmcm", "property": "electron–phonon coupling and superconductivity", "method": {"name": "Harmonic phonons and their coupling to the electrons by linear response in r²SCAN, without spin–orbit coupling, and then the isotropic Eliashberg equations, with an assumed μ* of 0.13, the conventional value (arXiv:cond-mat/9604124), which we take at the phonons' root mean square energy", "program": "dft", "known_error": "In our tests on 39 superconductors it gave 0.3 to 5.5 times the measured transition temperature, and typically 1.3 times, on 20 its λ was typically 1.5 times the value inferred from experiment, and a few metals that hardly superconduct, or don't, got transitions of up to 12 K."}, "notes": ["The mesh of phonons stands for a supercell 12 Å wide. The electrons' smearing of 0.4 eV, with which the phonons were calculated, can hide a weak charge-density wave. For the sums over the Fermi surface, the phonons and their coupling were interpolated onto a much denser mesh.", "A transition temperature of zero means that none was found down to 0.1 K."], "structure": {"cell": {"a": 3.203, "b": 13.976, "c": 3.098}, "sites": [["Mo", "4c", 0, 0.0893, 0.25], ["Al", "4c", 0, 0.3014, 0.25], ["B", "4c", 0, 0.4664, 0.25]], "relaxed_in": "r²SCAN", "starting_structure": "a measured one from the Crystallography Open Database"}, "values": {"electron_phonon_coupling_lambda": 0.22, "lambda_by_the_element_that_moves": {"Mo": 0.1, "Al": 0.06, "B": 0.05}, "three_lowest_branches_share_of_lambda_percent": 30, "most_strongly_coupled_share_of_the_zone_that_gives_half_of_lambda_percent": 18, "superconducting_temperature_K": 0.0, "superconducting_temperature_at_other_mu_star_K": {"0.10": 0, "0.16": 0}, "superconducting_temperature_anisotropic_K": 0.0, "sommerfeld_coefficient_with_phonon_enhancement_mJ_per_K2_per_mol_of_formula_units": 2.0, "states_of_both_spins_at_fermi_level_per_eV_per_atom": 0.23, "plasma_energy_eV": 3.1, "root_mean_square_fermi_speed_1e6_m_per_s": 0.44, "coupling_weighted_logarithmic_mean_phonon_energy_meV": 32, "coupling_weighted_root_mean_square_phonon_energy_meV": 42, "lambda_times_mean_square_phonon_energy_meV2": 380, "phonon_energy_below_which_half_of_lambda_lies_meV": 31, "highest_phonon_energy_meV": 98}, "measured": ["The measured Sommerfeld coefficient is 1.94 mJ/K² per mole of formula units, from the low-temperature heat capacity, on a polycrystal (Kota et al., Physical Review B, 2017).", "A measured coefficient includes the enhancement of the electrons' mass by phonons and by spin fluctuations.", "Measured: Sommerfeld coefficient 0.647 mJ/(K² mol of atoms) (from the low-temperature heat capacity, on a polycrystal)."], "ground_state": {"method": "r²SCAN", "program": "dft", "energy_above_hull_meV_per_atom": 0, "magnetic_order": "none"}, "notes_on_the_results": {"notes": ["With an eighth of the points on the mesh for the Fermi surface, λ comes out 9% lower. That is usually mostly the coarser mesh's own error, and no error bar. The full mesh's density of states is within 3% of the converged one. The phonons' own mesh wasn't refined. At q = (0, 1, 0), q = (0, 1, 0.5), q = (0.5, 0.5, 0) and q = (0.5, 0.5, 0.5) in the reciprocal axes of the cell that is given, where a distortion would double the primitive cell, the phonons are merely interpolated, so an instability there could be missed."]}, "run_times": {"this_property": ["r²SCAN single point, 2 runs (6 atoms): 5 s (128 k-points) and 9 s (1,200 k-points) on 4 vCPUs (AMD EPYC).", "r²SCAN relaxation (6 atoms, 540 k-points, 4 steps): 12 s on 4 vCPUs (AMD EPYC).", "r²SCAN DFPT electron–phonon coupling with its ground state, Boltzmann resistivity and Eliashberg equations (6 atoms, 540 k-points, 20-point q-mesh, 10,240-point fine k- and q-mesh): 60 min on 60 vCPUs (Intel Xeon).", "Together these used 60 vCPU-hours."]}}